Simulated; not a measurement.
{"material": "amorphous Si₆₁Ca₁₅Mg₁₃B₁₁ oxynitride with 45% N", "nominal_atomic_percent": {"B": 4.66, "Ca": 6.36, "Mg": 5.51, "N": 25.93, "O": 31.69, "Si": 25.86}, "how_its_cells_were_made": "The learned potential PET-MAD-S 1.6 cooled 6 melts of about 100 atoms (starting temperature 3600 to 4300 K) at 99 to 120 K/ps, with its pressure corrected to DFT's, to 45% of their starting temperature, and then to 300 K in a few ps. VASP, in r²SCAN+rVV10 without spin, then relaxed each glass's atoms and volume at 0 K. Springs kept the hot anions from pairing. So fast a quench leaves more disorder than a real glass has, and the composition may really crystallise or unmix.", "caution": "Some of these results are doubtful; see the notes after them.", "cell": "Number 1 of 6. One cell's values scatter about the glass's.", "atoms_in_the_cell": {"B": 5, "Ca": 6, "Mg": 5, "N": 25, "O": 31, "Si": 25}, "structure": {"method": "A learned potential's quench, last relaxed in r²SCAN+rVV10 by our DFT code.", "cubic_cell_side_angstrom": 10.71, "positions_angstrom": {"B": [[8.87, 6.53, 10.46], [5.51, 0.16, 6.21], [3.13, 1.88, 8.77], [10.34, 1.44, 1.99], [2.18, 1.33, 1.99]], "Ca": [[9.0, 7.33, 7.36], [6.72, 7.42, 4.76], [7.49, 1.7, 4.39], [1.18, 4.22, 1.09], [2.83, 7.72, 5.39], [1.13, 2.04, 4.72]], "Mg": [[0.44, 4.93, 4.0], [0.99, 9.58, 3.22], [5.89, 1.18, 9.23], [8.28, 10.24, 0.01], [4.35, 2.29, 6.49]], "N": [[3.23, 4.52, 10.65], [10.65, 7.83, 3.17], [6.11, 0.12, 7.41], [4.79, 4.38, 2.35], [8.92, 7.51, 0.81], [6.05, 5.49, 8.53], [7.6, 1.52, 10.57], [4.28, 3.48, 4.86], [5.0, 0.05, 0.04], [7.38, 3.73, 1.84], [3.3, 1.64, 2.96], [2.24, 0.41, 0.81], [6.11, 3.42, 6.7], [0.91, 1.86, 2.33], [6.93, 4.63, 4.41], [0.31, 0.14, 7.07], [7.12, 9.43, 1.5], [8.62, 9.94, 8.57], [6.7, 6.59, 2.45], [8.47, 0.09, 5.87], [8.9, 6.54, 4.94], [4.97, 6.03, 5.96], [5.03, 0.51, 5.03], [0.77, 6.49, 0.68], [2.68, 9.2, 7.16]], "O": [[6.26, 7.45, 10.63], [2.13, 4.11, 3.31], [4.04, 7.25, 8.3], [10.03, 4.69, 2.41], [2.78, 0.5, 8.91], [6.3, 1.21, 2.19], [9.75, 6.57, 9.38], [2.11, 2.74, 8.95], [2.6, 1.28, 6.41], [0.36, 10.15, 9.59], [7.91, 3.43, 8.8], [9.6, 3.35, 0.25], [9.21, 2.07, 2.52], [7.26, 8.49, 6.66], [3.02, 8.96, 9.99], [1.06, 4.94, 9.22], [0.68, 9.06, 1.24], [0.02, 0.13, 4.34], [4.38, 2.19, 8.49], [2.7, 9.84, 4.14], [0.93, 6.45, 5.18], [10.08, 0.46, 1.02], [5.39, 2.9, 0.22], [3.4, 4.81, 7.84], [9.68, 3.82, 4.97], [4.72, 9.93, 2.68], [10.29, 8.64, 5.76], [9.86, 1.68, 8.98], [1.39, 7.42, 8.7], [7.9, 5.58, 10.38], [8.19, 5.08, 6.86]], "Si": [[3.42, 10.47, 10.41], [6.46, 4.93, 2.73], [9.06, 3.59, 1.81], [8.76, 2.5, 9.81], [10.35, 7.35, 4.71], [10.07, 10.3, 5.7], [5.77, 10.43, 1.53], [2.05, 0.02, 7.23], [6.29, 5.87, 10.2], [4.62, 5.91, 7.62], [8.51, 4.93, 5.22], [0.66, 6.43, 9.75], [10.55, 7.6, 1.52], [6.69, 2.33, 1.05], [0.72, 10.42, 0.41], [2.79, 8.26, 8.54], [7.2, 7.76, 1.3], [10.06, 0.13, 8.48], [4.73, 4.38, 0.6], [7.06, 4.28, 7.75], [7.62, 10.0, 7.16], [3.63, 3.43, 3.33], [5.52, 4.45, 5.46], [2.56, 4.31, 9.14], [3.91, 0.16, 3.75]]}}, "density": {"method": "The volume that VASP's r²SCAN+rVV10 gave after the learned potential's quench.", "known_error": "It was 4% from the measured density (root mean square) in 45 oxide glasses and dense films.", "g_per_cm3": 2.65}, "thermal_conductivity": {"method": "Calculated by the harmonic theory of Allen and Feldman, in r²SCAN+rVV10 without spin, by our plane-wave PAW DFT code. That relaxed the cell's atoms again at its volume, to 0.003 eV/Å, and found its force constants by perturbation theory, at 500 eV and Γ. They were interpolated to 4×4×4 wavevectors. The long-ranged forces of the Born charges are left out in this cell, where the filled and empty levels at that k-point, which may be a defect's, lie within 0.5 eV, and the levels there are smeared by 0.05 eV. A mode's diffusivity sums its couplings to the others by the heat flux, and we gave that sum's delta function a Gaussian's standard deviation of 1.5 meV, which is four spacings of the lower half of the modes. The modes have Bose–Einstein statistics, and the structure is frozen at every temperature. Anharmonicity, the long free paths of sound waves, any electrons' heat and a film's interfaces are left out.", "known_error": "It usually reads low, and it failed its check on films. For about 55 bulk oxide glasses at room temperature, it gave a median 0.8 of the measured value, and 0.65 to 1.1 for eight in ten. About a quarter of those were measured as diffusivities, which we multiplied by our own heat capacities. For 19 oxide and nitride films the median was 0.8 too, but that range was 0.5 to 1.6, and it predicted the changes between one laboratory's films no better than assuming none. In–Zn and In–Ga–Zn oxides read 0.45 to 0.75, and no oxide of Hf or Zr could be checked. Other temperatures are nearly unchecked, and the cold values can be much lower still, as Si₃N₄'s was at 100 K.", "cautions": ["Some of these results are doubtful; see the notes after them."], "at_300_k_w_per_m_k": 0.921, "along_x_y_and_z_at_300_k_w_per_m_k": [0.992, 0.868, 0.903], "by_temperature_w_per_m_k": {"100 K": 0.442, "150 K": 0.639, "200 K": 0.771, "250 K": 0.86, "300 K": 0.921, "400 K": 0.996, "500 K": 1.04, "600 K": 1.06}, "notes_on_the_results": {"cautions": ["In this cell, some interpolated modes away from Γ are imaginary, and are left out."]}}, "notes_on_the_results": {"caution": ["In this cell, as last relaxed in r²SCAN+rVV10 by our DFT code, boron has only two neighbours within 2 Å at 1 of 5 sites. The learned potential's fast quench often leaves such atoms, which a real glass needn't have. In r²SCAN+rVV10, cells with them typically have a harmonic mode at 1,800 to 2,100 cm⁻¹, which cells without them lack."]}, "run_times": ["r²SCAN+rVV10 relaxation, perturbation theory and Allen–Feldman sums in our DFT code (97 atoms): 296 s on 16 vCPUs (AMD EPYC)."]}